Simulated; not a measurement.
{"property": "migration barrier of a dopant or an impurity", "host": "YOF", "host_structure": "rhombohedral", "guest": "Ru", "defect": "interstitial Ru", "charge": 2, "unpaired_electrons": 0, "choice_of_charge": "A rough first look in r²SCAN tried the charges +4, +3, +2 and +1. This one was taken as the lowest of those over part of the gap. It needn't be the stable one at a given Fermi level.", "definition": "The highest point of the lowest path that was found on which the guest can travel without end in at least one direction, counted from the defect's lowest form (a form is a relaxed local minimum), at a fixed charge and spin. As for diffusion in equilibrium, the path needn't pass through that form, though a guest that starts there has to get out of it first. The guest may take a host atom's site while that atom stays beside it (within 3.3 Å for the lowest form, unless the path has a lower one, and about 4.7 Å on the way, or 0.3 Å more in the larger cell). It leaves out the energy to form the defect, and any trapping at others.", "method": "Plane-wave PAW DFT in our DFT code, on the host's r²SCAN lattice, with the supercell fixed and all atoms free. Forms were relaxed from many starts and joined by climbing-image elastic bands, in r²SCAN at 420 eV, in 96 sites with one mean-value k-point. The search then went on from its low forms and hops in 288 sites with the Γ point. In all it took 252 relaxations and 166 bands in r²SCAN. r²SCAN's barrier is from single points on the deciding structures, at 520 eV with one mean-value k-point. HSE06's adds to each of those the change from r²SCAN to HSE06 in the 96-site cell, where both relaxed the forms and the bands. HSE06 had no search of its own. The barrier has no spin polarisation. Single points at 420 eV, with the searches' k-points, then tested the lowest form and the highest saddle against r²SCAN's triplet and, if that lay under 2.5 eV above, against a start with opposite spins. Warnings about magnetism can come from those. A charged cell has a uniform background, and no correction, which would nearly cancel in a barrier. There is no zero-point, thermal, spin–orbit or added dispersion term.", "known_errors": "Against measured barriers of interstitials, r²SCAN missed 13 in covalent semiconductors, mostly silicon, by 0.11 eV on average (at worst 0.75 too low); 5 of H, Li and He in TiO₂, SnO₂ and In₂O₃ by 0.42 eV on average (at worst 1.15 too low); and 10 loosely measured ones, most in nitrides, by 0.43 eV on average (at worst 1.15 too low). HSE06 did about as well. None was of a halogen or in HfO₂, ZrO₂ or Al₂O₃, and a measured barrier can include trapping or be along a harder direction. The search can miss a lower form or path. A second one, with other random starts and twice the effort, moved 3 of 97 barriers by over 0.1 eV. VASP, on the same structures, came within 0.02 eV of 18 r²SCAN barriers of closed-shell defects in hosts with a gap, on average, and 0.11 at worst.", "doubts": ["Some of these results are doubtful; see the notes after them."], "migration_barrier_eV": {"r2SCAN": 4.84, "HSE06": 4.76}, "r2SCAN_barrier_is_for_travel": "within the (0 0 1) plane", "directions": {"about": "These are r²SCAN's as relaxed, and those by extent count from form A. Directions and planes are in the conventional cell, and stand for their equivalents, which together may span more dimensions than one path does. All but the lowest had a lighter search, and so are upper bounds.", "r2SCAN_barriers_by_extent_of_travel_eV": {"within the (0 0 1) plane": 4.85, "in all three dimensions": 5.55}}, "path": {"about": "Structures and energies here are r²SCAN's as relaxed, before the final single points, and energies count from form A. A letter stands for all of a form's copies by symmetry, and a hop may be taken either way. Up to five of the lowest forms are listed, with those on the path. Other atoms than those named may lie well off their sites.", "forms": {"A": {"r2SCAN_energy_eV": 0.0, "is": "Ru between the sites. Nearest to the guest are 6 O at 2.16 Å."}, "B": {"r2SCAN_energy_eV": 1.83, "is": "Ru between the sites. Nearest to the guest are 4 F at 2.09 to 2.10 Å, 2 O at 2.11 Å and 2 F at 2.59 Å."}, "C": {"r2SCAN_energy_eV": 2.22, "is": "Ru between the sites. Nearest to the guest are 4 F at 2.03 to 2.14 Å and 2 O at 2.06 to 2.16 Å."}, "D": {"r2SCAN_energy_eV": 2.45, "is": "Ru between the sites. Nearest to the guest are 2 F at 2.05 to 2.21 Å and 4 O at 2.05 to 2.21 Å."}, "E": {"r2SCAN_energy_eV": 3.12, "is": "Ru between the sites. Nearest to the guest are 3 O at 1.86 to 1.93 Å and 1 F at 2.15 Å."}, "F": {"r2SCAN_energy_eV": 4.68, "is": "Ru between the sites. Nearest to the guest are 2 O at 2.06 Å, 4 O at 2.27 to 2.28 Å and 2 Y at 2.46 Å."}}, "hops": [{"hop": 1, "between": ["A", "F"], "largest_moves": "Ru by 1.9 Å", "r2SCAN_energies_along_it_eV": [0.0, 0.5, 2.17, 3.8, 4.85, 4.75, 4.68], "is_the_highest": true, "its_moments_or_occupations_change_on_the_way": true}], "a_sequence_of_hops_that_repeats": [1, 1], "at_the_highest_saddle": "Nearest to the guest are 4 O at 1.98 to 2.15 Å and 1 Y at 2.44 Å."}, "other_spins_with_energies_over_this_lowest_form": [{"unpaired_electrons": 2, "lowest_form_eV": {"r2SCAN": 0.8, "HSE06": 0.86}, "top_of_its_path_eV": {"r2SCAN": 4.18, "HSE06": 4.18}}], "r2SCAN_as_relaxed_by_sites_in_the_supercell_eV": {"96": 4.43, "288": 4.85, "96, for the larger cell's form and saddle": 4.43}, "structures": {"about": "The cells are the host's r²SCAN ones. The atoms are those within 4.5 Å of the guest, in Å from it, as r²SCAN relaxed them. The saddle needn't lie beside the lowest form.", "space_group": "R-3m (166)", "conventional_cell_ang": [[3.796, 0.0, 0.0], [-1.898, 3.288, 0.0], [0.0, 0.0, 18.905]], "supercell_ang": [[15.185, 0.0, 0.0], [7.593, 13.151, 0.0], [0.0, 0.0, 18.905]], "lowest_form": ["Ru 0.00 0.00 0.00", "O 0.00 1.99 0.85", "O 0.00 -1.99 -0.85", "O 1.72 -0.99 0.85", "O 1.72 0.99 -0.85", "O -1.72 0.99 -0.85", "O -1.72 -0.99 0.85", "F 0.00 0.00 2.73", "F 0.00 0.00 -2.73", "Y -1.97 -1.14 -1.59", "Y -1.97 1.14 1.59", "Y 0.00 2.28 -1.59", "Y 0.00 -2.28 1.59", "Y 1.97 1.14 1.59", "Y 1.97 -1.14 -1.59", "O 3.77 2.18 0.84", "O -3.77 -2.18 -0.84", "O 3.77 -2.18 -0.84", "O -3.77 2.18 0.84", "O 0.00 4.36 -0.84", "O 0.00 -4.36 0.84", "F 1.96 -1.13 -3.89", "F 0.00 2.26 -3.89", "F 1.96 1.13 3.89", "F -1.96 1.13 3.89"], "highest_saddle": ["Ru 0.00 0.00 0.00", "O 0.25 -1.14 1.60", "O 0.18 0.99 -1.76", "O -1.25 -1.64 -0.57", "O -1.27 1.66 0.55", "Y 0.28 1.12 2.15", "Y 0.32 -1.28 -2.13", "O 1.76 1.79 0.66", "O 1.93 -2.21 -0.87", "Y -1.69 2.12 -1.62", "F -1.77 0.09 2.66", "Y -1.67 -2.29 1.53", "F -1.79 -0.31 -2.76", "Y 2.10 2.08 -1.57", "Y 2.13 -2.34 1.44", "F 2.25 0.09 2.68", "F 2.26 -0.22 -2.70", "O -3.55 1.03 -0.90", "O -3.56 -1.23 0.84", "Y -3.55 0.94 1.36", "Y -3.53 -1.13 -1.43", "F 0.17 3.28 2.55", "O 3.98 1.00 -0.90", "O 3.97 -1.23 0.82", "F 0.20 3.36 -2.58", "F 0.07 -3.44 -2.60", "Y 3.98 0.95 1.35", "F 0.19 -3.53 2.47", "F 0.22 1.01 4.28", "Y 4.00 -1.20 -1.45", "F 0.24 -1.22 -4.26"]}, "notes_on_the_results": {"doubts": ["r²SCAN's barrier changed by +0.42 eV from the smaller supercell to the larger, so it may not be converged in the cell's size.", "In r²SCAN the search met a form with two or more host atoms on other elements' sites, 3.0 eV under the path's top. It doesn't follow such forms, and a path through them could be lower.", "If the spin changes on the way, to 2 unpaired electrons, the barrier in r²SCAN could be as low as 4.18 eV. The crossing between the spins wasn't calculated.", "If the spin changes on the way, to 2 unpaired electrons, the barrier in HSE06 could be as low as 4.18 eV. The crossing between the spins wasn't calculated."]}, "warnings_in_any_run_including_those_set_aside": {"cutoff_below_recommended": "The cutoff of 420 eV is below the recommended 500 eV.", "changed_orbitals": "An atom's p, d or f electrons moved to other orbitals or atoms between two SCF runs.", "neb_electronic_states": "The barrier may be based on energies from two different electronic states.", "neb_end_point": "The first end point is at least 3.115 eV higher than another geometry on the same side of the energy maximum, so the barrier from this end point is underestimated.", "changed_spin": "The magnetic moment of an atom or the cell changed by 0.7 Bohr magnetons between two SCF runs.", "lost_moment": "An atom or the cell lost its initial magnetic moment."}, "run_times": ["a first look at one charge, with several r²SCAN relaxations side by side, in our DFT code (97 atoms): 526 s on 16 vCPUs (AMD EPYC).", "a stretch of the search, which is many r²SCAN relaxations and elastic bands, in our DFT code, 8 runs (97 to 289 atoms): 3,100 to 7,038 s each on 16 vCPUs (AMD EPYC).", "r²SCAN single point, in our DFT code, 7 runs (97 atoms): 14 to 32 s each on 16 vCPUs (AMD EPYC).", "r²SCAN single point, at the higher cutoff and on the finer mesh, in our DFT code, 4 runs (289 atoms): 107 to 284 s each on 16 vCPUs (AMD EPYC).", "relaxations in r²SCAN and then in HSE06, in our DFT code, 2 runs (97 atoms): 168 to 246 s each on 16 vCPUs (AMD EPYC, Intel Xeon).", "elastic bands in r²SCAN and then in HSE06, with their ends' relaxations, in our DFT code, 2 runs (97 atoms): 769 to 1,938 s each on 16 vCPUs (AMD EPYC).", "HSE06 single point, in our DFT code, 2 runs (97 atoms): 77 to 183 s each on 16 vCPUs (AMD EPYC).", "r²SCAN single points that test a closed shell against spin-polarised states, in our DFT code (289 atoms): 635 s on 16 vCPUs (AMD EPYC).", "r²SCAN and HSE06 single points that test a closed shell against spin-polarised states, in our DFT code, 2 runs (97 atoms): 562 to 720 s each on 16 vCPUs (AMD EPYC).", "a stretch of the search, which is many r²SCAN relaxations and elastic bands, in our DFT code (289 atoms): 3,631 s on 32 vCPUs (AMD EPYC)."]}